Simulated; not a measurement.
{"formula": "BaRh2Ge4S6", "space_group": "Pbca", "property": "point defect", "of": {"defect": "O on S's site", "site": ["S", "8c", 0.0119, 0.1135, 0.9625]}, "method": {"name": "HSE06 supercell at one k-point, with the atoms held where r²SCAN left them after a search in PBEsol, and corrected for its size", "program": "VASP 6.6.1, with our DFT code for the band gap and the permittivities, our DFT code for the step to the valence-band top, and pydefect 0.10.1 for the correction", "known_error": "This sort of defect wasn't checked systematically, but donors' levels deeper than 0.1 eV were 0.3 eV from measured ones on average, and anion vacancies' 0.5 eV. Any check of this hybrid's levels against measurement, here or in the notes, used r²SCAN's step from the supercell's highest filled level to the valence-band top. None was repeated with the hybrid's own step, which is used here. That step is calculated in our DFT code, and is taken to be the same in VASP."}, "notes": ["An electron that might trap itself beside it wasn't sought. Only the nearest neighbours are listed, so longer bonds may be left out.", "The remaining notes are on the crystal's structure and ground state.", "The gap in r²SCAN is typically 20 to 30% too narrow, by our tests."], "values": {"host_band_gap_eV": 2.06, "stable_charges": [0, -2], "transition_levels": [{"charges": "0/-2", "above_valence_band_eV": 1.53, "below_conduction_band_eV": 0.53}]}, "structure": {"cell": {"a": 5.93, "b": 29.333, "c": 5.989}, "sites": [["Ba", "4a", 0, 0, 0], ["Rh", "8c", 0.0126, 0.2005, 0.4953], ["Ge", "8c", 0.0815, 0.6234, 0.9187], ["Ge", "8c", 0.1101, 0.6841, 0.3799], ["S", "8c", 0.0041, 0.5516, 0.0044], ["S", "8c", 0.0119, 0.1135, 0.9625], ["S", "8c", 0.1258, 0.2233, 0.8813]], "relaxed_in": "r²SCAN", "starting_structure": "a measured one from the Crystallography Open Database"}, "ground_state": {"method": "r²SCAN", "program": "our DFT code", "energy_above_hull_meV_per_atom": 13, "magnetic_order": "none"}, "notes_on_the_results": {"notes": ["Charges from +2 to −2 were calculated, in a supercell of 104 atoms whose images lie 8.4 Å apart. There, at one mean-value k-point, away from Γ, VASP relaxed 21 defect structures with PBEsol, and then, with r²SCAN, the best at each charge that the defect held. A relaxation stops, often at its first step in the second functional, once it is predicted to gain under 4 meV more in the first or 8 meV in the second, and that gain is counted. One that runs out of steps may have up to 50 meV left. The size correction (after Kumagai and Oba) uses a static permittivity of 16.2 to 18.6 by axis. Of three sites it is on the one that is lowest at a charge of 0, by 0.23 and 1.37 eV in PBEsol. Its other charges were started only there, and on another site its levels may differ.", "VASP then ran HSE06 on three of the defect's structures and on the perfect cell, with the atoms held. Those are the states that were stable in r²SCAN or might become so, and the hybrid hasn't tested any other charge. The valence-band top is the perfect cell's highest level, moved by HSE06's own step from its k-point to the true top, and the gap of 2.1 eV is HSE06's by our DFT code. The step from the perfect cell's highest filled level to the valence-band top is 0.36 eV, by two HSE06 runs in our DFT code on r²SCAN's structures: the perfect supercell at its one k-point, and the crystal's own cell on a k-mesh. Having only one k-point shifts that level, usually downwards through the exact exchange, and counting the step from it cancels that error.", "As the Fermi level rises through the gap, the defect's charge goes from 0 to −2. (0/−2) lies 1.53 eV above the valence-band top and 0.53 eV below the conduction-band bottom. It takes more than one electron at once (negative U), and there the charge −1 lies 0.35 eV higher. No positive state was found to be stable in the gap.", "Counting from the valence-band top, the study from r²SCAN's energies, in the same gap, has (0/−2) at 1.52 eV.", "At a charge of 0, it has 3 Ge at 1.99 to 2.08 Å, where S had 3 Ge at 2.37 to 2.44 Å, and lies 0.5 Å off the site. At a charge of −2, it has 2 Ge at 1.88 Å, where S had 3 Ge at 2.37 to 2.44 Å (of which 1 Ge is now 3.11 Å away), and lies 0.7 Å off the site, and one Ge atom has moved 1.0 Å towards the defect's site."]}, "run_times": {"this_property": ["Our DFT code, r²SCAN single point (52 atoms, 18 k-points): 15 s on 16 vCPUs (AMD EPYC).", "Our DFT code, HSE06 single point with band energies (52 atoms, 9 k-points, bands at 2 k-points): 5.7 min on 32 vCPUs (AMD EPYC).", "Our DFT code, r²SCAN single point with band energies (52 atoms, 25 k-points, bands at 4 k-points): 20 s on 16 vCPUs (AMD EPYC).", "Our DFT code, r²SCAN DFPT Γ-point phonons, permittivity and Born charges with their ground state (52 atoms, 25 k-points, further k-points of its own for the field's response): 12 min on 16 vCPUs (AMD EPYC).", "pydefect, finite-size charge corrections, 25 runs: 2 to 6 s each on 4 vCPUs, summing to 97 s.", "Our DFT code, HSE06 single point of the perfect supercell for the step to the valence-band top (104 atoms, 1 k-point): 59 s on 16 vCPUs (Intel Xeon).", "Our DFT code, HSE06 single point with band edges for the step to the valence-band top (52 atoms, 25 k-points): 2.9 min on 16 vCPUs (Intel Xeon).", "Its runs, timed or not, include those on the perfect crystal, and the semilocal search for the defect's structures."]}}